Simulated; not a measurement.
{"formula": "Cu2MgV2O8", "space_group": "C2/m", "property": "magnetic ground state among collinear orders", "method": {"name": "r²SCAN", "program": "dft", "known_error": "On insulators without a U in our tests, it told rightly whether a magnet has a net moment or is an antiferromagnet in 124 of 135, missed measured ordered moments by 0.4 μB on average, and gave an order to 9 of 22 that really have none. Its competing phases and elements may have used any of our builds. Put on one zero, their energies agreed within 0.13 meV per atom in nine of ten, but about one magnetic run in fifty ended in another state."}, "notes": ["The moments are spins alone, and a site's is that within a sphere whose radius is about 0.4 of its atom's shortest bond.", "A label such as O1 counts that element's sites, in the structure's order."], "caution": "Some of these results are doubtful; see the notes after them.", "structure": {"cell": {"a": 10.269, "b": 5.799, "c": 5.575, "beta": 118.81}, "sites": [["Cu", "4e", 0.25, 0.25, 0], ["Mg", "2c", 0, 0, 0.5], ["V", "4i", 0.3644, 0, 0.6112], ["O", "4i", 0.2348, 0, 0.7542], ["O", "4i", 0.2681, 0, 0.2522], ["O", "8j", 0.0289, 0.2669, 0.2834]], "relaxed_in": "r²SCAN", "starting_structure": "a calculated one from the Materials Project"}, "values": {"magnetic_order": "antiferromagnetic", "kind_of_order_is_decided_in_this_method": true, "net_moment_μB_per_formula_unit": 0.0, "site_moments_μB": {"Cu": [0.67, -0.67], "O1": [0.13, -0.13, 0.0], "O2": [0.12, -0.12, 0.0]}, "list_of_orders": [{"order": "the ground state's order (spins opposed in half of the Cu–Cu pairs at 2.90 Å, half at 5.13 Å and half at 5.46 Å)", "energy_meV_per_magnetic_atom": -3.0}, {"order": "parallel spins", "energy_meV_per_magnetic_atom": 0}, {"order": "spins opposed in none of the Cu–Cu pairs at 2.90 Å, all at 5.13 Å and all at 5.46 Å", "energy_meV_per_magnetic_atom": 0.2}, {"order": "spins opposed in none of the Cu–Cu pairs at 2.90 Å, all at 5.13 Å and none at 5.46 Å", "energy_meV_per_magnetic_atom": 0.3}, {"order": "spins opposed in all of the Cu–Cu pairs at 2.90 Å, all at 5.13 Å and none at 5.46 Å", "energy_meV_per_magnetic_atom": 6.7}]}, "ground_state": {"method": "r²SCAN", "program": "dft", "energy_above_hull_meV_per_atom": 27}, "notes_on_the_results": {"notes": ["By their coarse meshes of k-points, the list's energies can be several meV off.", "The crystal's relaxation moved far from the starting structure.", "Another structure of this formula, a measured one (COD 2002785) in space group P2_1/c, lies 25 meV per atom below the crystal.", "Spins are opposed in half of the Cu–Cu pairs at 2.90 Å. The spins form (1 1 −1) layers 2.0 Å apart, two up and two down.", "No state is clearly lower than this one, of those found from 16 collinear starts. The list's distances and energies, per Cu, are from rougher runs with fewer k-points, on the structure relaxed from parallel spins. With the two compared states relaxed and with the full k-points, this state lies 3.2 meV per Cu below parallel spins. The list leaves out further states, from +0.5 up.", "Without a U, the gap in r²SCAN of a compound with moments on an open d shell can be several times too narrow."]}}